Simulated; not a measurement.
{"formula": "BaAg2Bi2", "space_group": "I4/mmm", "property": "optical response and colour of a metal", "method": {"name": "r²SCAN+rVV10", "program": "dft", "known_error": "In our tests on 21 metals, its reflectance near 633 nm missed the measured one by 4 percentage points in the median, but by 19 to 28 in copper, TiN and AuAl₂, and in an earlier test by 38 in VN."}, "notes": ["The spectrum is that of independent particles, without local fields or spin–orbit coupling. The free electrons' damping isn't calculated, but taken as 0.1 eV. The transitions between bands are smeared by 0.1 eV, and their lifetimes, which would smooth peaks and dips, are left out.", "A reflectance is a flat surface's at normal incidence, and the colour is that of its mirror reflection in daylight. They and ε are means over polarisations. The film is free-standing and has that mean ε, and the sunlight is AM1.5G. The sphere is far smaller than the wavelength, and a value for a range is a mean over photon energy.", "r²SCAN+rVV10 puts the filled d bands of Ag too high, so any transitions from them begin too low, in a true metal by some tenths of an eV.", "The lowest plasmon is taken as the first energy at which ε₁ rises through zero with an ε₂ under 2, or under 5 if that zero is sharp. The strongest peak of energy loss can lie far higher. Over 8 eV ε₁ often grazes zero, so the plasmon can be many eV wide, and another zero could have counted. Its energy hasn't been tested against measurement."], "caution": "The crystal's structure or ground state is in some doubt; see the notes after the results.", "values": {"unscreened_plasma_energy_of_free_electrons_eV": 3.13, "least_unscreened_plasma_energy_over_polarisations_eV": 3.06, "polarisation_of_plasmon_and_onset": "none, as they are those of the mean ε", "lowest_plasmon_eV": 10.53, "interband_onset_eV": null, "reflectance_percent": {"450 nm": 47, "550 nm": 46, "633 nm": 45, "650 nm": 46}, "permittivity_at_633_nm": {"ε1": 3.3, "ε2": 12}, "interband_ε2": {"0.5 eV": 18, "0.75 eV": 18, "1 eV": 21, "1.25 eV": 22, "1.5 eV": 17, "2 eV": 12, "3 eV": 12, "5 eV": 6.8}, "colour_CIELAB": {"L*": 74, "a*": -1, "b*": -1, "C*": 2}, "sunlight_absorbed_by_an_opaque_piece_percent": 53, "daylight_through_a_10_nm_film_percent": 33, "width_of_hyperbolic_range_eV": 0.0, "absorption_of_a_small_sphere_in_water_um2_per_um3": {"400 to 700 nm": 14, "700 to 1350 nm": 5.7}, "mean_interband_ε2_from_800_to_2500_nm": 19}, "structure": {"cell": {"a": 4.842, "c": 12.554}, "sites": [["Ba", "2a", 0, 0, 0], ["Ag", "4d", 0, 0.5, 0.25], ["Bi", "4e", 0, 0, 0.3765]], "relaxed_in": "r²SCAN+rVV10", "starting_structure": "a calculated one from the Alexandria database"}, "ground_state": {"method": "r²SCAN+rVV10", "program": "dft", "energy_above_hull_meV_per_atom": 66, "magnetic_order": "none"}, "notes_on_the_results": {"notes": ["The free electrons' plasma energy is 3.13 eV (3.2 across c and 3.1 along c). The mean ε₁ first rises through zero at 0.67 eV, but with an ε₂ of 21 that is too damped to count as a plasmon. The lowest zero that is sharp, or has little loss, is the plasmon at 10.53 eV.", "Up to 8 eV, the mean ε₂ of the transitions between bands has a local peak of 22 at 1.2 eV. It is already over 1 at 0.3 eV, the lowest energy that is looked at, so no onset is given. A clear window, in which it stays under 1 just above the plasmon, is looked for only where the plasmon lies under 5 eV.", "At 633 nm, by axis, ε is 9.8 + 9.3i across c and −9.7 + 17i along c. Depending on the polarisation, it reflects 36% across c and 64% along c, a contrast of 28 points.", "The absorption of a small sphere of it in water has no strong, clear peak between 0.5 and 5 eV, but rises to 77 μm² per μm³ by 5 eV. The sphere's plasmon needs ε₁ near −3.5 and a small ε₂.", "From 1.29 eV to 3.76 eV, ε₁ is negative for one polarisation and positive for another, and that is the widest of several such stretches. But to count as hyperbolic it has to be larger in size than ε₂ in both, and no such range is 0.05 eV wide. Within that stretch it comes nearest at 2.80 eV, where ε is 8.0 + 12i across c and −7.7 + 9.4i along c.", "The remaining notes are on the crystal's structure and ground state.", "Another structure of this formula, one from OQMD in space group P4/nmm, lies 47 meV per atom below the crystal."]}, "run_times": {"this_property": ["r²SCAN+rVV10 single point with independent-particle optics (5 atoms, 400 k-points, 200-point k-mesh for the optics, 86 bands, k·p interpolation between the k-points): 52 s on 4 vCPUs (Intel Xeon)."]}}